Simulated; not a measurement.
{"formula": "C13H14Br2Ti", "space_group": "C2/c", "property": "refractive index and optical absorption", "method": {"name": "r²SCAN+rVV10 by independent particles, moved to HSE06's gap, without excitons, local fields, phonons or spin–orbit coupling", "program": "dft", "known_error": "In our tests on three crystals of molecules or rare-gas atoms the refractive index was 6 to 9% too high, partly because their relaxed cells are denser than the measured ones."}, "notes": ["The onsets rest on HSE06's gap, which is too narrow in such crystals, and leave out excitons, which lower a real edge and so take back much of that error, or reverse it. In our two tests, that gap lay 0.3 and 0.4 eV above the measured edge of absorption.", "Coordinates of k are in the reciprocal axes of the conventional cell."], "caution": "The crystal's structure or ground state is in some doubt; see the notes after the results.", "structure": {"cell": {"a": 13.058, "b": 9.601, "c": 10.814, "beta": 112.33}, "sites": [["Ti", "4e", 0, 0.1817, 0.25], ["C", "4e", 0, 0.4984, 0.25], ["C", "8f", 0.0155, 0.3932, 0.1533], ["C", "8f", 0.0237, 0.2002, 0.4837], ["C", "8f", 0.0709, 0.3169, 0.4443], ["C", "8f", 0.0903, 0.2008, 0.0917], ["C", "8f", 0.1024, 0.4109, 0.8145], ["C", "8f", 0.1148, 0.3177, 0.1781], ["H", "8f", 0.0679, 0.1236, 0.5579], ["H", "8f", 0.0905, 0.3403, 0.8869], ["H", "8f", 0.1166, 0.3487, 0.738], ["H", "8f", 0.1491, 0.125, 0.0858], ["H", "8f", 0.158, 0.3433, 0.4827], ["H", "8f", 0.1766, 0.4722, 0.8666], ["H", "8f", 0.1957, 0.3438, 0.2508], ["Br", "8f", 0.1533, 0.008, 0.3473]], "relaxed_in": "r²SCAN+rVV10", "starting_structure": "a measured one from the Crystallography Open Database"}, "values": {"refractive_index_at_long_wavelengths": 1.87, "electronic_permittivity": 3.5, "refractive_index_at_589_nm": 1.94, "refractive_index_at_589_nm_by_polarisation": {"at 16° from c": 1.93, "along b": 1.93, "at 38° from a": 1.96}, "birefringence_at_long_wavelengths": 0.023, "birefringence_at_589_nm": 0.028, "abbe_number": 13, "onset_of_direct_absorption_at_1_per_μm_eV": 2.81, "onset_above_band_gap_eV": 0.04, "onset_of_direct_absorption_at_10_per_μm_eV": 3.57, "direct_absorption_at_589_nm_per_μm": 0, "efficiency_of_an_ideal_solar_cell_0.5_μm_thick_by_direct_absorption_percent": 5.3}, "ground_state": {"method": "r²SCAN+rVV10", "program": "dft", "energy_above_hull_meV_per_atom": 114, "magnetic_order": "none"}, "notes_on_the_results": {"notes": ["Every transition is moved up by 0.91 eV, which makes the least direct gap 2.77 eV, as in HSE06. That is also its band gap, to within 0.02 eV.", "The transition across r²SCAN+rVV10's least direct gap, at the zone-boundary point k = (1, 0, 0), is forbidden or nearly so: its Kane energy 2|p|²/m is under 0.01 eV. The first transition at that point whose mean Kane energy is 1 eV or more lies 1.96 eV higher.", "Some polarisation reaches 1 per μm at 2.79 eV, and at 2.97 eV all of them do, a spread of 0.19 eV. The first polarisation lies at 6° from c and the last at 39° from a, 67° apart.", "Up to 10 eV, the mean ε₂, smoothed by 0.1 eV, has 7 peaks, of which the lowest in energy and the most prominent are 0.34 at 2.9 eV, 3.5 at 4.7 eV, 3.9 at 6.2 eV and 3.3 at 7.6 eV.", "Sunlight (AM1.5G) offers 3.4 mA/cm² above the band gap of 2.76 eV, of which a film 500 nm thick on a mirror, with no reflection at its front, absorbs 2.3. With only the radiative loss of a perfect absorber with that gap, a film's efficiency would be 5.3%.", "The remaining notes are on the crystal's structure and ground state.", "In our tests on crystals of molecules, so narrow a gap in r²SCAN+rVV10 was typically 25 to 40% narrower than HSE06's."]}, "run_times": {"this_property": ["HSE06 single point with band energies (60 atoms, 18 k-points, bands at 5 k-points): 22 s on 32 vCPUs (AMD EPYC).", "r²SCAN+rVV10 single point with independent-particle optics (60 atoms, 32 k-points, 16-point k-mesh for the optics, 251 bands, k·p interpolation between the k-points): 43 s on 16 vCPUs (Intel Xeon).", "r²SCAN+rVV10 single point with independent-particle optics (60 atoms, 32 k-points, 1 k-point for the optics, 89 empty bands): 28 s on 16 vCPUs (AMD EPYC).", "Together these used 31 vCPU-minutes."]}}